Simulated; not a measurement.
{"formula": "La6YRh4", "space_group": "P1", "property": "electric field gradients and quadrupole couplings", "method": {"name": "r²SCAN", "program": "dft", "known_error": "In our tests on 74 crystals, 83 quadrupole couplings of various elements lay typically 10% from the measured ones, and within 25% four times in five, though small ones can be far off."}, "notes": ["The gradients are for atoms at rest. Vzz is the tensor's principal value of largest size. A coupling is the size of eQVzz/h, for the isotope's tabulated quadrupole moment Q (Stone, IAEA, INDC(NDS)-0833, 2021). A site's number counts its element's sites in the structure's order."], "caution": "Some of these results are doubtful; see the notes after them.", "values": {"sites": {"La1": {"Vzz_1e21_V_per_m2": 9.73, "asymmetry": 0.95, "Vzz_axis": "at 18° to its shortest bond (to Rh)", "isotope": "139La", "quadrupole_coupling_size_MHz": 48.5, "highest_NQR_line_MHz": 9.38}, "La2": {"Vzz_1e21_V_per_m2": -5.48, "asymmetry": 0.93, "Vzz_axis": "towards a neighbouring Rh", "isotope": "139La", "quadrupole_coupling_size_MHz": 27.3, "highest_NQR_line_MHz": 5.31}, "La3": {"Vzz_1e21_V_per_m2": 10.9, "asymmetry": 0.63, "Vzz_axis": "at 51° to its shortest bond (to Rh)", "isotope": "139La", "quadrupole_coupling_size_MHz": 54.1, "highest_NQR_line_MHz": 11.1}, "La4": {"Vzz_1e21_V_per_m2": -6.59, "asymmetry": 0.39, "Vzz_axis": "at 43° to its shortest bond (to Rh)", "isotope": "139La", "quadrupole_coupling_size_MHz": 32.8, "highest_NQR_line_MHz": 6.93}, "La5": {"Vzz_1e21_V_per_m2": 7.97, "asymmetry": 0.72, "Vzz_axis": "at 31° to its shortest bond (to Rh)", "isotope": "139La", "quadrupole_coupling_size_MHz": 39.7, "highest_NQR_line_MHz": 8.05}, "La6": {"Vzz_1e21_V_per_m2": 12.6, "asymmetry": 0.64, "Vzz_axis": "towards a neighbouring Rh", "isotope": "139La", "quadrupole_coupling_size_MHz": 62.6, "highest_NQR_line_MHz": 12.8}, "Y": {"Vzz_1e21_V_per_m2": -5.54, "asymmetry": 0.64}, "Rh1": {"Vzz_1e21_V_per_m2": 11.3, "asymmetry": 0.86}, "Rh2": {"Vzz_1e21_V_per_m2": -18.1, "asymmetry": 0.24}, "Rh3": {"Vzz_1e21_V_per_m2": -11.9, "asymmetry": 0.62}, "Rh4": {"Vzz_1e21_V_per_m2": 16.6, "asymmetry": 0.61}}}, "structure": {"cell": {"a": 6.402, "b": 6.773, "c": 8.025, "alpha": 106.2, "beta": 101.63, "gamma": 106.58}, "sites": [["La", "1a", 0, 0, 0], ["La", "1a", -0.02, 0.8093, 0.382], ["La", "1a", 0.0275, 0.4449, 0.7412], ["La", "1a", 0.3407, 0.5982, 0.191], ["La", "1a", 0.4688, 0.1499, 0.7767], ["La", "1a", 0.6371, 0.1884, 0.2744], ["Y", "1a", 0.5315, 0.6149, 0.6397], ["Rh", "1a", 0.19, 0.2534, 0.3556], ["Rh", "1a", 0.4455, 0.8319, 0.9648], ["Rh", "1a", 0.7046, 0.9767, 0.553], ["Rh", "1a", 0.7312, 0.562, -0.0026]], "relaxed_in": "r²SCAN", "starting_structure": "a calculated one from the Alexandria database"}, "ground_state": {"method": "r²SCAN", "program": "dft", "energy_above_hull_meV_per_atom": 92, "magnetic_order": "none"}, "notes_on_the_results": {"notes": ["At Y, Rh1, Rh2, Rh3 and Rh4, a coarser mesh of k-points may change the gradient by up to a quarter, or by 0.04 × 10²¹ V/m² where it is small.", "Where the asymmetry is near 1, Vzz's sign and axis say little."]}, "run_times": {"this_property": ["r²SCAN single point with electric field gradients, 2 runs (11 atoms): 88 s (336 k-points) and 2.8 min (672 k-points) on 16 vCPUs (Intel Xeon)."]}}